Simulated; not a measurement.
{"formula": "VCoNi14", "space_group": "Amm2", "property": "relaxed structure and formation energy", "method": {"name": "r²SCAN", "program": "dft", "known_error": "On magnetic metals in our tests, it missed measured formation enthalpies by 0.08 eV per atom and volumes by 2% on average. Its competing phases and elements may have used any of our builds. Put on one zero, their energies agreed within 0.13 meV per atom in nine of ten, but about one magnetic run in fifty ended in another state."}, "notes": ["A learned potential took the relaxation's first steps, and DFT finished it. No distortion of lower symmetry was looked for, except any that an order of spins or orbitals brings, so the crystal may be unstable against one.", "The hull is built from a list of measured and predicted phases of these elements, in the same method. Most of those were relaxed by a learned potential and then loosely by DFT, which in a few left the potential's cell as it was.", "In our tests the cohesive energies of 22 transition metals missed by 0.4 eV per atom on average, and a compound carries its elements' errors in proportion.", "The states at the Fermi level are averaged over about 0.1 eV.", "A label such as Ni1 counts that element's sites, in the structure's order.", "The formation energy is relative to bcc V, ferromagnetic fcc Co (lower in r²SCAN than its usual form) and ferromagnetic fcc Ni.", "Our list of phases has no other structure of this formula, so none was compared.", "r²SCAN puts the magnetic metals Cr, Fe and Co too low in energy beside many of their compounds, so one that has been made can seem unstable, most of all where that element is among its competing phases. In our tests, the formation energies of CoSb, Co₂P, Zr₂Co, HfCo₂, FeGe, FeSi and Cr₃Si lay about 0.1 to 0.2 eV per atom above measured ones, but those of Pt's alloys with Cr or Fe (CrPt₃, FePt, FePt₃ and Fe₃Pt) lay about as far below.", "r²SCAN can give a metal moments that are too large, or that the real one lacks, and can choose the wrong order."], "structure": {"cell": {"a": 8.087, "b": 4.925, "c": 8.562}, "sites": [["V", "2a", 0, 0, 0], ["Co", "2a", 0, 0, 0.5009], ["Ni", "2b", 0.5, 0, 0.1692], ["Ni", "2b", 0.5, 0, 0.669], ["Ni", "4c", 0.2485, 0, 0.3365], ["Ni", "4c", 0.2498, 0, 0.8358], ["Ni", "4d", 0, 0.249, 0.7503], ["Ni", "4e", 0.5, 0.2496, 0.9189], ["Ni", "8f", 0.2493, 0.249, 0.5856]], "relaxed_in": "r²SCAN", "before_relaxation": {"source": "a calculated one from the Alexandria database", "space_group": "Amm2", "cell": {"a": 8.149, "b": 4.983, "c": 8.65}, "sites": [["V", "2a", 0, 0, 0], ["Co", "2a", 0, 0, 0.5005], ["Ni", "2b", 0.5, 0, 0.1671], ["Ni", "2b", 0.5, 0, 0.6673], ["Ni", "4c", 0.2487, 0, 0.335], ["Ni", "4c", 0.2487, 0, 0.8347], ["Ni", "4d", 0, 0.2497, 0.7503], ["Ni", "4e", 0.5, 0.2499, 0.9172], ["Ni", "8f", 0.2481, 0.2496, 0.5839]]}}, "values": {"formation_energy_eV_per_atom": -0.005, "energy_above_hull_meV_per_atom": 55, "cohesive_energy_eV_per_atom": 4.66, "band_gap_eV": 0.0, "states_at_fermi_level_per_eV_per_atom": 1.13, "unenhanced_sommerfeld_coefficient_mJ_per_K2_per_mol_of_atoms": 2.65, "density_g_per_cm3": 9.07, "volume_Å3_per_atom": 10.66, "magnetic_order": "ferrimagnetic", "kind_of_order_is_decided_in_this_method": true, "net_moment_μB_per_formula_unit": 9.21, "dimensions_of_bonding": 3, "is_polar": true, "nearest_neighbours_Å": {"Co–Ni": 2.45, "Ni–Ni": 2.45, "V–Ni": 2.46}, "neighbours": {"V": "10 Ni (4 at 2.46, 2 at 2.47 and 4 at 2.48 Å) and 2 Co at 2.46 Å [anticuboctahedron]", "Co": "10 Ni at 2.45 to 2.48 Å and 2 V at 2.46 Å [anticuboctahedron]", "Ni1, Ni2 and Ni6": "12 Ni at 2.46 to 2.49 Å [anticuboctahedron]", "Ni3": "1 Co at 2.45 Å and 11 Ni at 2.46 to 2.49 Å [cuboctahedron]", "Ni4": "1 V at 2.46 Å and 11 Ni (2 at 2.46, 8 at 2.47 and 1 at 2.48 Å) [cuboctahedron]", "Ni5": "8 Ni (1 at 2.45, 2 at 2.46 and 5 at 2.47 Å), 2 Co at 2.46 and 2.48 Å and 2 V at 2.46 and 2.47 Å [anticuboctahedron]", "Ni7": "10 Ni at 2.45 to 2.48 Å, 1 Co at 2.47 Å and 1 V at 2.48 Å [cuboctahedron]"}, "lowest_mixture_of_other_formulas": [{"formula": "CoNi8", "space_group": "I4/mmm", "share_of_atoms": 0.562, "formation_energy_eV_per_atom": -0.007, "structure_is_from": "Alexandria"}, {"formula": "VNi3", "space_group": "I4/mmm", "share_of_atoms": 0.25, "formation_energy_eV_per_atom": -0.223, "structure_is_from": "the Materials Project"}, {"formula": "Ni", "share_of_atoms": 0.188}], "energy_above_that_mixture_meV_per_atom": 55}, "run_times": {"relaxation_and_ground_state": ["The learned potential PET-OMat, first guess at the structure, which DFT may not use (16 atoms): 13 s on 4 vCPUs (AMD EPYC).", "r²SCAN single point, 2 runs (16 atoms, spin-polarised): 1.9 min (75 k-points) and 2.5 min (288 k-points, light settings) on 16 vCPUs (Intel Xeon).", "r²SCAN single point, 3 runs (32 atoms, 144 k-points, spin-polarised, light settings): 8.4 to 13 min each on 32 vCPUs (Intel Xeon), summing to 30 min.", "r²SCAN relaxation (16 atoms, 256 k-points, spin-polarised, 5 steps): 60 s on 16 vCPUs (Intel Xeon).", "r²SCAN single point (16 atoms, 288 k-points, light settings): 60 s on 4 vCPUs (Intel Xeon).", "r²SCAN single point, 59 runs (spin-polarised): from 20 s (16 atoms, 288 k-points, light settings) to 5.3 min (32 atoms, 144 k-points, light settings) on 16 vCPUs, summing to 74 min.", "r²SCAN single point, with its SCF unconverged, 3 runs (32 atoms, 144 k-points, spin-polarised, light settings): 6.4 to 11 min each on 16 vCPUs (Intel Xeon), summing to 28 min.", "r²SCAN single point with band energies (16 atoms, 1,296 k-points, bands at 233 k-points, spin-polarised): 3.5 min on 16 vCPUs (Intel Xeon).", "Together these used 46 vCPU-hours."]}}